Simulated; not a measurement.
{"material": "amorphous Ge₂₁In₅Se₇₄", "family": "selector and phase-change alloys", "design": {"base": "Se", "second": "Ge", "second_percent": 21, "third": "In", "third_percent": 5, "fourth": null, "fourth_percent": 0}, "nominal_atomic_percent": {"Ge": 21.0, "In": 5.0, "Se": 74.0}, "method": "One cell of this glass, which learned potentials quenched from the melt and DFT then relaxed. One cell's values scatter about the glass's. The melts were cooled under a load, which was chosen to bring six trial glasses near their measured densities. So fast a quench leaves more disorder than a real glass has, and the composition may really crystallise or unmix. VASP then calculated the cells in r²SCAN+rVV10 at one k-point, without spin. A cell counts as relaxed if no force is over 0.15 eV/Å. A learned potential proposes how the ions follow a strain or a field, and directions in which it slides are pinned. That can leave one cell's modulus a fifth too high. The moduli are Voigt's averages, an upper bound. Neighbours are counted within 0.4 Å of the sum of their covalent radii but not across four-membered rings, and their means are over the atoms. The mean bond length averages each kind of bond's median. The formation energy is from the elements' crystals and molecules, whose runs had their own cutoff and k-meshes, with no correction. The electrons' responses are plain r²SCAN's. The spectrum is of independent electrons on a finer mesh, with the empty bands raised by HSE06's shift. Tauc's line is fitted where α is 100,000 to 400,000 per cm. The index is at 1550 nm, from that spectrum alone. The index leaves out the defects' absorption, below the Tauc gap or under 0.25 eV in r²SCAN. A nearly gapless cell's index can be a fifth from the others'.", "check_against_measurements": {"summary": "Against measurements on chalcogenide films and glasses, this method's mean error, and its root-mean-square error in a change, were: density 3% low and 4% (32 cases, and 1 with no value); Young's modulus 14% low and 20% (32 cases); index 7% high and 11% (18 cases); dielectric constant κ 4% high and 24% (8 cases, and 2 with no value); Tauc gap 22% low and 29% (27 cases). Over amorphous materials of all sorts, they were 1% high and 2% for 50 bond lengths, and 1% high and 13% for 53 coordination numbers. Between like materials the Tauc gap did no better than predicting no change. There were too few cases to judge dielectric constant κ. No formation energy or thermal conductivity was compared.", "properties": {"density": {"bar": "met", "least_change_taken_as_resolved": "10%"}, "Young's modulus": {"bar": "missed, with an error in a change of 20%, against a bar of 13% and 44% for predicting no change", "least_change_taken_as_resolved": "22%"}, "refractive index": {"bar": "missed, with an error in a change of 11%, against a bar of 3.5% and 22% for predicting no change", "least_change_taken_as_resolved": "13%"}, "mean bond length": {"bar": "missed, with an error in a change of 2.7% among films, against a bar of 2% and 22% for predicting no change", "least_change_taken_as_resolved": "4%"}, "mean coordination number": {"bar": "missed, with an error in a change of 13% (15% among films), against a bar of 10% and 69% for predicting no change", "least_change_taken_as_resolved": "17%"}}, "failed": {"Tauc gap, between like materials": "an error in a change of 29%, against a bar of 9% and 24% for predicting no change"}}, "atoms_in_the_cell": {"Ge": 21, "In": 6, "Se": 75}, "density_g_per_cm3": 4.406, "youngs_modulus_gpa": 14.671, "mean_coordination": 2.608, "mean_bond_length_angstrom": 2.429, "formation_energy_ev_per_atom": -0.197, "bulk_modulus_gpa": 12.404, "shear_modulus_gpa": 5.63, "failures": [], "structure_from_the_learned_potential": {"cubic_cell_side_angstrom": 14.415, "positions_angstrom": {"Ge": [[12.244, 4.863, 8.921], [13.221, 13.894, 11.416], [11.142, 1.884, 10.176], [7.82, 11.79, 13.132], [4.55, 8.757, 5.528], [9.309, 13.379, 4.091], [5.745, 2.105, 9.653], [7.412, 8.283, 7.435], [1.528, 9.124, 0.408], [9.148, 5.656, 1.549], [13.226, 2.47, 2.222], [1.748, 11.082, 5.82], [11.615, 7.77, 2.555], [2.934, 4.285, 10.201], [11.59, 8.154, 8.908], [3.687, 14.118, 5.937], [10.126, 2.461, 2.894], [14.051, 9.355, 3.446], [6.27, 0.443, 12.965], [7.429, 0.679, 6.809], [2.132, 4.203, 3.003]], "In": [[3.478, 3.873, 14.195], [2.4, 0.13, 12.888], [2.901, 7.378, 12.448], [13.155, 14.278, 4.217], [4.175, 11.359, 13.204], [6.511, 8.723, 11.105]], "Se": [[8.918, 4.403, 3.534], [10.207, 14.149, 9.837], [5.154, 2.637, 1.474], [1.753, 11.97, 8.004], [7.594, 7.105, 9.449], [9.629, 3.55, 10.909], [10.139, 10.02, 8.932], [7.296, 6.705, 5.646], [0.012, 4.46, 1.88], [9.294, 13.671, 6.45], [13.439, 9.893, 10.995], [4.628, 13.725, 11.715], [12.029, 13.047, 13.294], [5.959, 11.807, 4.073], [1.456, 4.892, 5.236], [1.515, 2.428, 13.481], [6.62, 7.544, 13.419], [2.437, 12.634, 0.44], [7.108, 11.204, 10.965], [8.239, 11.406, 3.418], [12.01, 2.426, 4.377], [0.571, 7.403, 13.517], [2.947, 10.71, 10.971], [11.091, 11.065, 12.371], [3.89, 8.621, 10.368], [1.044, 13.341, 11.036], [9.585, 8.097, 3.698], [1.907, 1.324, 5.567], [5.686, 0.744, 5.124], [3.893, 8.889, 14.385], [6.582, 14.403, 8.929], [8.388, 0.879, 3.025], [5.303, 9.666, 3.446], [11.287, 2.364, 0.829], [3.211, 2.023, 2.807], [13.948, 11.204, 4.971], [8.124, 7.771, 1.869], [12.859, 1.778, 11.823], [9.577, 10.489, 14.043], [0.652, 4.329, 10.778], [6.425, 3.796, 8.1], [5.533, 0.264, 0.849], [1.825, 8.897, 2.736], [12.2, 7.852, 11.193], [12.322, 13.289, 9.304], [10.783, 6.265, 7.705], [0.008, 0.267, 6.44], [9.319, 9.597, 6.799], [6.173, 11.79, 0.396], [13.075, 7.41, 4.389], [3.836, 13.113, 8.064], [3.424, 5.654, 1.683], [8.045, 4.398, 14.304], [4.971, 6.431, 5.431], [0.58, 9.259, 9.367], [12.086, 2.652, 8.128], [3.627, 5.563, 8.344], [2.726, 3.767, 6.887], [3.378, 1.998, 9.724], [0.138, 0.568, 2.157], [0.014, 5.743, 8.934], [13.546, 8.592, 7.606], [3.057, 12.424, 4.358], [8.322, 6.045, 12.684], [6.493, 2.578, 11.916], [8.383, 2.793, 7.25], [4.307, 5.182, 12.025], [11.408, 6.061, 0.943], [11.383, 12.68, 3.314], [11.515, 4.948, 11.231], [12.631, 9.681, 1.573], [8.473, 14.063, 12.849], [2.21, 8.751, 5.958], [0.606, 11.256, 14.241], [5.562, 9.77, 7.396]]}}, "structure_relaxed_by_dft": {"cubic_cell_side_angstrom": 14.529, "positions_angstrom": {"Ge": [[12.312, 4.895, 9.031], [13.331, 13.956, 11.52], [11.243, 1.85, 10.271], [7.84, 11.854, 13.275], [4.631, 8.877, 5.585], [9.374, 13.507, 4.18], [5.736, 2.107, 9.773], [7.493, 8.366, 7.506], [1.559, 9.23, 0.383], [9.259, 5.699, 1.546], [13.378, 2.496, 2.287], [1.802, 11.173, 5.844], [11.739, 7.863, 2.548], [2.927, 4.351, 10.255], [11.676, 8.175, 8.985], [3.708, 14.22, 6.034], [10.24, 2.485, 2.934], [14.218, 9.445, 3.437], [6.289, 0.419, 13.062], [7.437, 0.68, 6.908], [2.221, 4.218, 2.951]], "In": [[3.535, 3.899, 14.231], [2.405, 0.12, 13.01], [2.894, 7.438, 12.506], [13.29, 14.388, 4.311], [4.281, 11.447, 13.199], [6.438, 8.688, 11.177]], "Se": [[8.941, 4.392, 3.492], [10.322, 14.213, 9.92], [5.222, 2.643, 1.411], [1.77, 12.04, 8.032], [7.679, 7.171, 9.516], [9.726, 3.5, 11.035], [10.239, 10.061, 8.992], [7.371, 6.824, 5.675], [0.063, 4.487, 1.914], [9.315, 13.788, 6.547], [13.536, 9.937, 11.07], [4.631, 13.859, 11.781], [12.114, 13.125, 13.398], [6.01, 11.968, 4.073], [1.461, 4.805, 5.188], [1.539, 2.452, 13.561], [6.656, 7.553, 13.514], [2.53, 12.713, 0.411], [6.893, 11.235, 11.183], [8.3, 11.539, 3.478], [12.139, 2.455, 4.424], [0.574, 7.503, 13.622], [2.909, 10.784, 11.039], [11.165, 11.145, 12.436], [3.827, 8.687, 10.378], [1.049, 13.445, 11.134], [9.717, 8.201, 3.711], [1.941, 1.313, 5.65], [5.687, 0.796, 5.239], [3.918, 8.981, 14.428], [6.576, 14.523, 9.033], [8.477, 0.925, 3.132], [5.361, 9.795, 3.502], [11.421, 2.413, 0.881], [3.293, 2.045, 2.747], [14.116, 11.293, 4.97], [8.229, 7.806, 1.924], [13.026, 1.744, 11.854], [9.652, 10.561, 14.108], [0.657, 4.501, 10.9], [6.435, 3.801, 8.225], [5.583, 0.203, 0.84], [1.875, 8.972, 2.718], [12.272, 7.916, 11.292], [12.418, 13.286, 9.427], [10.849, 6.286, 7.779], [0.022, 0.318, 6.55], [9.407, 9.673, 6.859], [6.193, 11.927, 0.439], [13.208, 7.507, 4.38], [3.846, 13.191, 8.153], [3.474, 5.698, 1.619], [8.198, 4.461, 14.366], [5.048, 6.545, 5.493], [0.532, 9.292, 9.433], [12.174, 2.681, 8.227], [3.582, 5.633, 8.389], [2.72, 3.778, 6.905], [3.351, 2.049, 9.785], [0.156, 0.57, 2.224], [14.499, 5.824, 9.008], [13.609, 8.678, 7.656], [3.094, 12.552, 4.407], [8.427, 6.146, 12.762], [6.48, 2.573, 12.062], [8.391, 2.796, 7.394], [4.346, 5.242, 12.051], [11.526, 6.135, 0.955], [11.464, 12.802, 3.437], [11.569, 4.963, 11.334], [12.791, 9.774, 1.559], [8.487, 14.112, 12.895], [2.279, 8.84, 6.009], [0.635, 11.388, 14.402], [5.669, 9.899, 7.443]]}}, "run_times": ["melt and quench on a learned NEP in LAMMPS, and an anneal on PET-MAD-S 1.6, 6 runs (98 to 102 atoms): 966 to 1,150 s each on 4 vCPUs (AMD EPYC).", "r²SCAN+rVV10 relaxation in VASP, 6 runs (98 to 102 atoms): 668 to 2,832 s each on 16 vCPUs (AMD EPYC).", "r²SCAN response to a field in VASP, with no result, 3 runs: 81 to 267 s each on 16 vCPUs (AMD EPYC, Intel Xeon).", "r²SCAN+rVV10 elastic constants in VASP, 6 runs (98 to 102 atoms): 741 to 2,376 s each on 16 vCPUs (AMD EPYC, Intel Xeon).", "HSE06 levels in VASP, 4 runs (98 to 102 atoms): 224 to 280 s each on 16 vCPUs (AMD EPYC).", "r²SCAN optical spectrum in VASP, 4 runs (98 to 102 atoms): 642 to 1,061 s each on 16 vCPUs (AMD EPYC).", "r²SCAN response to a field in VASP (98 atoms): 1,925 s on 16 vCPUs (AMD EPYC).", "r²SCAN+rVV10 force constants in VASP (98 atoms): 491 s on 16 vCPUs (AMD EPYC)."]}